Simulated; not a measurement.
{"formula": "Ba2SeS6", "space_group": "P-1", "property": "refractive index and optical absorption", "method": {"name": "r²SCAN+rVV10 by independent particles, moved to HSE06's gap, without excitons, local fields, phonons or spin–orbit coupling", "program": "dft", "known_error": "In our tests on 54 crystals with direct gaps over 1.2 eV, it missed the refractive index measured below the gap by 3% on average, while Abbe numbers were about a quarter too high, and absorption near the edge was often only half the measured."}, "notes": ["Local fields, which are strong in a molecule or a molecular ion, would lower the index most along its bonds, and can halve the birefringence.", "The onsets share the error of HSE06's gap. In our tests on 150 semiconductors to which it gave 1 to 4 eV, HSE06 missed the measured gap by 0.3 eV on average, and was up to about 1 eV too narrow in ionic ones.", "Coordinates of k are in the reciprocal axes of the conventional cell.", "The remaining notes are on the crystal's structure and ground state.", "The gap in r²SCAN+rVV10 is typically 20 to 30% too narrow, by our tests."], "caution": "Some of these results are doubtful; see the notes after them.", "structure": {"cell": {"a": 6.223, "b": 8.821, "c": 9.433, "alpha": 76.45, "beta": 87.3, "gamma": 80.09}, "sites": [["Ba", "2i", 0.2417, 0.2675, 0.0416], ["Ba", "2i", 0.2467, 0.7614, 0.5651], ["Se", "2i", 0.3657, 0.8537, 0.1842], ["S", "2i", 0.0192, 0.5, 0.2444], ["S", "2i", 0.1949, 0.8667, 0.9771], ["S", "2i", 0.2428, 0.2635, 0.5337], ["S", "2i", 0.2654, 0.1131, 0.3908], ["S", "2i", 0.2657, 0.4841, 0.3862], ["S", "2i", 0.2954, 0.6598, 0.905]], "relaxed_in": "r²SCAN+rVV10", "starting_structure": "a calculated one from the Alexandria database"}, "values": {"refractive_index_at_long_wavelengths": 2.38, "electronic_permittivity": 5.68, "refractive_index_at_589_nm": 2.73, "refractive_index_at_589_nm_by_polarisation": {"at 35° from a": 2.44, "at 47° from b": 2.66, "at 43° from b": 3.04}, "birefringence_at_long_wavelengths": 0.471, "birefringence_at_589_nm": 0.6, "abbe_number": null, "onset_of_direct_absorption_at_1_per_μm_eV": 2.12, "onset_above_band_gap_eV": 0.11, "onset_of_direct_absorption_at_10_per_μm_eV": 2.83, "direct_absorption_at_589_nm_per_μm": 0.61, "efficiency_of_an_ideal_solar_cell_0.5_μm_thick_by_direct_absorption_percent": 18.6}, "ground_state": {"method": "r²SCAN+rVV10", "program": "dft", "energy_above_hull_meV_per_atom": 109, "magnetic_order": "none"}, "notes_on_the_results": {"notes": ["Every transition is moved up by 0.72 eV, which makes the least direct gap 2.10 eV, as in HSE06. The band gap in HSE06 is 2.00 eV, and without phonons nothing is absorbed between the two.", "The transition across r²SCAN+rVV10's least direct gap, at a point near k = (−0.33, 0.15, 0.08), is weak: its Kane energy 2|p|²/m is 0.08 eV, as a mean over polarisations. The first transition at that point whose mean Kane energy is 1 eV or more lies 2.51 eV higher.", "The polarisations' onsets lie close together: their spread, from where one reaches 1 per μm to where all do, is 0.07 eV.", "Up to 9 eV, the mean ε₂, smoothed by 0.1 eV, has peaks of 5.3 at 4.6 eV and 7.1 at 7.5 eV.", "Light of 589 nm lies above the direct gap, so the index there is the real part of a complex one, which we haven't tested and which can change fast with the wavelength. The mean index rises by 0.2399 from 656 to 486 nm, for an Abbe number of 7.2, which doesn't count, since the crystal absorbs at or near those wavelengths.", "Sunlight (AM1.5G) offers 14.5 mA/cm² above the band gap of 2.00 eV, of which a film 500 nm thick on a mirror, with no reflection at its front, absorbs 11.9 by direct transitions. With only the radiative loss of a perfect absorber with that gap, a film's efficiency would be 18.6%."]}, "run_times": {"this_property": ["HSE06 single point with band energies (18 atoms, 24 k-points, bands at 8 k-points): 25 s on 32 vCPUs (AMD EPYC).", "r²SCAN+rVV10 single point with independent-particle optics (18 atoms, 45 k-points, 181 bands, k·p interpolation between the k-points): 43 s on 16 vCPUs (AMD EPYC).", "r²SCAN+rVV10 single point with independent-particle optics (18 atoms, 45 k-points, 1 k-point for the optics, 48 empty bands): 24 s on 16 vCPUs (AMD EPYC).", "Together these used 31 vCPU-minutes."]}}